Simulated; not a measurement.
{"formula": "Cr3PtB3", "space_group": "Cmcm", "property": "Bader charges", "method": {"name": "r²SCAN, with Bader's analysis of the density", "program": "our DFT code", "known_error": "In our tests on over 100 crystals, our DFT code's and VASP's mean charges of an element differed by 0.01 e in the median, and by about 0.3 e at most, in perchlorates, where our DFT code's match a calculation with all the electrons."}, "notes": ["Sites are numbered by element in the order of the structure's list, and are given only where an element's atoms differ by 0.05 e or more.", "A Bader charge is not an oxidation state: in a salt it's usually smaller, and in an alloy it also counts how the atoms share the space.", "Our own script averages the atoms' charges, and gives any maximum of the density on a bond between two like atoms of a non-metal or metalloid to those atoms.", "Electrons between the atoms, as in an electride, count as an atom's unless the density has a maximum there.", "The values leave out spin–orbit coupling.", "The remaining notes are on the crystal's structure and ground state.", "r²SCAN puts the magnetic metals Cr, Fe and Co too low in energy beside many of their compounds, so one that has been made can seem unstable, most of all where that element is among its competing phases.", "r²SCAN can give a metal moments that are too large, or that the real one lacks, and can choose the wrong order."], "structure": {"cell": {"a": 3.21, "b": 8.251, "c": 10.809}, "sites": [["Cr", "4c", 0, -0.0001, 0.25], ["Cr", "8f", 0, 0.2888, 0.1186], ["Pt", "4a", 0, 0, 0], ["B", "4c", 0, 0.7109, 0.25], ["B", "8f", 0, 0.4069, 0.6164]], "relaxed_in": "r²SCAN", "starting_structure": "a guess, made by putting other elements into a known structure and scaling its cell"}, "values": {"mean_charges_e": {"Cr": 0.97, "Pt": -1.15, "B": -0.59}, "charges_of_unlike_sites_e": {"Cr1": 0.93, "Cr2": 0.99, "B1": -0.83, "B2": -0.47}, "mean_basin_volumes_Å3": {"Cr": 9.6, "Pt": 17.6, "B": 8.5}}, "ground_state": {"method": "r²SCAN", "program": "our DFT code", "energy_above_hull_meV_per_atom": 122, "magnetic_order": "antiferromagnetic"}, "run_times": {"this_property": ["Our DFT code, r²SCAN single point with Bader charges (14 atoms, 648 k-points, spin-polarised): 73 s on 16 vCPUs (AMD EPYC)."]}}